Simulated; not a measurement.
{"formula": "C36H26Br2N2O8", "space_group": "P-1", "property": "orbital make-up of the electronic states", "method": {"name": "r²SCAN+rVV10, with Löwdin's projections of the states", "program": "our DFT code", "known_error": "In our tests on 61 crystals, our DFT code and VASP agreed within 0.05 eV on a centre and 1 point on a share nine times in ten, but another choice of orbitals often changes a share by 10 to 60% of itself, and typically moves a centre by 0.1 eV, or by 0.3 for an early metal's d and 0.7 for a metal's p."}, "notes": ["Our DFT code projects the states on free atoms' orbitals, made orthogonal by Löwdin's method, and our own script averages over energy, so counts and shares are approximate.", "A shell's centre is the mean energy of the middle 80% of its filled states, over all its element's atoms, and its marks are the means around their 10% and 90% points. Its count includes its share of the bonds, so a formally empty shell has one too.", "Energies are from the valence-band top, and states are counted down to −12 eV. A shell may have gaps between its marks, so its centre is a mean and needn't be a level. Weight in a distant band can pull a mark far out, and the centre too.", "The shares of the highest filled and the lowest empty state are means over any states that are degenerate with them. Those within 0.3 eV can differ, since a flatter band nearby can outweigh that state.", "The rest of the states lies in shells that aren't named, such as most elements' outer s, or in no orbital, as between the atoms.", "These states are calculated without spin–orbit coupling, which would split Br 4p.", "The remaining notes are on the crystal's structure and ground state.", "In a crystal of molecules, the gap in r²SCAN+rVV10 was typically 35 to 45% narrower than by G₀W₀ in our tests."], "caution": "Some of these results are doubtful; see the notes after them.", "values": {"filled_shells": {"C 2p": {"electrons_per_atom": 2.7, "centre_eV": -5.1, "lower_mark_eV": -9.7, "upper_mark_eV": -1.3}, "H 1s": {"electrons_per_atom": 0.7, "centre_eV": -6.32, "lower_mark_eV": -10.3, "upper_mark_eV": -3.4}, "O 2p": {"electrons_per_atom": 4.7, "centre_eV": -3.49, "lower_mark_eV": -7.9, "upper_mark_eV": -1.0}, "N 2p": {"electrons_per_atom": 3.5, "centre_eV": -6.77, "lower_mark_eV": -11.2, "upper_mark_eV": -2.4}, "Br 4p": {"electrons_per_atom": 5.0, "centre_eV": -2.61, "lower_mark_eV": -5.9, "upper_mark_eV": -1.2}}, "shares_within_0.3_eV_of_the_valence_band_top_percent": {"C 2p": 83, "Br 4p": 11, "N 2p": 4, "O 2p": 1, "the rest": 1}, "shares_within_0.3_eV_of_the_conduction_band_bottom_percent": {"C 2p": 82, "N 2p": 13, "Br 4p": 1, "O 2p": 1, "the rest": 3}, "shares_of_the_highest_filled_state_percent": {"C 2p": 84, "Br 4p": 10, "N 2p": 4, "O 2p": 1, "the rest": 1}, "shares_of_the_lowest_empty_state_percent": {"C 2p": 82, "N 2p": 13, "O 2p": 1, "Br 4p": 1, "the rest": 3}}, "structure": {"cell": {"a": 7.159, "b": 9.937, "c": 11.914, "alpha": 114.6, "beta": 98.8, "gamma": 98.54}, "sites": [["C", "2i", -0.0018, 0.1072, 0.4579], ["C", "2i", 0.0227, 0.3334, 0.1243], ["C", "2i", 0.0438, 0.399, 0.2564], ["C", "2i", 0.1018, 0.818, 0.9509], ["C", "2i", 0.1156, 0.0391, 0.6218], ["C", "2i", 0.1142, 0.1509, 0.5779], ["C", "2i", 0.1215, 0.4176, 0.0724], ["C", "2i", 0.1541, 0.5458, 0.3347], ["C", "2i", 0.1571, 0.8969, 0.0788], ["C", "2i", 0.2329, 0.564, 0.1493], ["C", "2i", 0.2322, 0.0546, 0.7455], ["C", "2i", 0.2251, 0.3165, 0.6465], ["C", "2i", 0.2449, 0.6268, 0.2794], ["C", "2i", 0.2855, 0.0477, 0.1444], ["C", "2i", 0.3264, 0.1265, 0.2775], ["C", "2i", 0.3718, 0.1222, 0.0807], ["C", "2i", 0.4461, 0.2702, 0.3408], ["C", "2i", 0.4897, 0.2661, 0.1488], ["H", "2i", -0.0044, 0.1923, 0.424], ["H", "2i", 0.0302, 0.6663, 0.7028], ["H", "2i", 0.1058, 0.8494, 0.1389], ["H", "2i", 0.1123, 0.3688, 0.9713], ["H", "2i", 0.1654, 0.5967, 0.4362], ["H", "2i", 0.1565, 0.8699, 0.8945], ["H", "2i", 0.264, 0.0753, 0.3317], ["H", "2i", 0.2944, 0.2777, 0.8098], ["H", "2i", 0.3092, 0.6292, 0.1094], ["H", "2i", 0.3466, 0.0701, 0.9782], ["H", "2i", 0.3834, 0.5515, 0.672], ["H", "2i", 0.478, 0.3356, 0.4431], ["H", "2i", 0.4425, 0.6693, 0.8944], ["O", "2i", 0.245, 0.9397, 0.7579], ["O", "2i", 0.252, 0.3836, 0.5796], ["O", "2i", 0.2817, 0.3818, 0.7669], ["O", "2i", 0.3136, 0.1902, 0.8381], ["N", "2i", 0.4747, 0.6631, 0.7237], ["Br", "2i", 0.3872, 0.8309, 0.3829]], "relaxed_in": "r²SCAN+rVV10", "starting_structure": "a measured one from the Crystallography Open Database"}, "ground_state": {"method": "r²SCAN+rVV10", "program": "our DFT code", "energy_above_hull_meV_per_atom": 239, "magnetic_order": "none"}, "notes_on_the_results": {"notes": ["What a shell has below the lowest energy that is counted, as in the 2s bands of N, O and F, is left out, so its count can be short. That limit may run through a band here, so the marks and centres of H 1s and N 2p may depend on it.", "The remaining notes are on the crystal's structure and ground state.", "Its volume ends 7% smaller than in the measured structure from which it began. The calculation leaves out thermal and zero-point expansion."]}, "run_times": {"this_property": ["Our DFT code, r²SCAN+rVV10 single point with density of states (74 atoms, 36 k-points, 336-point k-mesh for the density of states): 7.5 min on 16 vCPUs (Intel Xeon)."]}}